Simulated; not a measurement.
{"property": "migration barrier of a dopant or an impurity", "host": "SiGe", "host_structure": "ordered zinc-blende", "guest": "Co", "defect": "interstitial Co", "charge": 1, "unpaired_electrons": 2, "choice_of_charge": "A rough first look in r²SCAN tried the charges +2, +1 and 0, and set aside +2, for which it had no lowest form that held its carriers. This one was taken as the lowest of the rest over part of the gap. It needn't be the stable one at a given Fermi level.", "definition": "The highest point of the lowest path that was found on which the guest can travel without end in at least one direction, counted from the defect's lowest form (a form is a relaxed local minimum), at a fixed charge and spin. As for diffusion in equilibrium, the path needn't pass through that form, though a guest that starts there has to get out of it first. The guest may take a host atom's site while that atom stays beside it (within 3.3 Å for the lowest form, unless the path has a lower one, and about 4.7 Å on the way, or 0.3 Å more in the larger cell). It leaves out the energy to form the defect, and any trapping at others.", "method": "Plane-wave PAW DFT in our DFT code, on the host's r²SCAN lattice, with the supercell fixed and all atoms free. Forms were relaxed from many starts and joined by climbing-image elastic bands, in r²SCAN at 420 eV, in 64 sites with 2×2×2 k-points. The search then went on from its low forms and hops in 216 sites with one mean-value k-point. In all it took 106 relaxations and 46 bands in r²SCAN. r²SCAN's barrier is from single points on the deciding structures, at 520 eV with 2×2×2 k-points. HSE06's adds to each of those the change from r²SCAN to HSE06 in the 64-site cell, where both relaxed the forms and the bands. HSE06 had no search of its own. The number of unpaired electrons was held, and a path on which it changes could be lower. A charged cell has a uniform background, and no correction, which would nearly cancel in a barrier. There is no zero-point, thermal, spin–orbit or added dispersion term.", "known_errors": "Against measured barriers of interstitials, r²SCAN missed 13 in covalent semiconductors, mostly silicon, by 0.11 eV on average (at worst 0.75 too low); 5 of H, Li and He in TiO₂, SnO₂ and In₂O₃ by 0.42 eV on average (at worst 1.15 too low); and 10 loosely measured ones, most in nitrides, by 0.43 eV on average (at worst 1.15 too low). HSE06 did about as well. None was of a halogen or in HfO₂, ZrO₂ or Al₂O₃, and a measured barrier can include trapping or be along a harder direction. The search can miss a lower form or path. A second one, with other random starts and twice the effort, moved 3 of 97 barriers by over 0.1 eV. VASP, on the same structures, came within 0.02 eV of 18 r²SCAN barriers of closed-shell defects in hosts with a gap, on average, and 0.11 at worst.", "migration_barrier_eV": {"r2SCAN": 0.72, "HSE06": 0.76}, "r2SCAN_barrier_is_for_travel": "in all three dimensions", "directions": {"about": "These are r²SCAN's as relaxed, and those by extent count from form A. Directions and planes are in the conventional cell, and stand for their equivalents, which together may span more dimensions than one path does. All but the lowest had a lighter search, and so are upper bounds.", "r2SCAN_barriers_by_extent_of_travel_eV": {"in all three dimensions": 0.69}}, "path": {"about": "Structures and energies here are r²SCAN's as relaxed, before the final single points, and energies count from form A. A letter stands for all of a form's copies by symmetry, and a hop may be taken either way. Up to five of the lowest forms are listed, with those on the path. Other atoms than those named may lie well off their sites.", "forms": {"A": {"r2SCAN_energy_eV": 0.0, "is": "Co between the sites. Nearest to the guest are 4 Si at 2.43 to 2.45 Å and 6 Ge at 2.79 to 2.81 Å."}, "B": {"r2SCAN_energy_eV": 0.39, "is": "Co between the sites. Nearest to the guest are 4 Ge at 2.47 to 2.49 Å and 6 Si at 2.77 to 2.79 Å."}, "C": {"r2SCAN_energy_eV": 0.49, "is": "Co between the sites. Nearest to the guest are 3 Si at 2.33 to 2.40 Å and 3 Ge at 2.39 to 2.45 Å."}}, "hops": [{"hop": 1, "between": ["C", "A"], "largest_moves": "Co by 1.2 Å", "r2SCAN_energies_along_it_eV": [0.45, 0.5, 0.61, 0.23, 0.0]}, {"hop": 2, "between": ["B", "C"], "largest_moves": "Co by 1.2 Å", "r2SCAN_energies_along_it_eV": [0.39, 0.51, 0.69, 0.54, 0.45], "is_the_highest": true, "its_moments_or_occupations_change_on_the_way": true}], "a_sequence_of_hops_that_repeats": [1, 2, 2, 1], "at_the_highest_saddle": "Nearest to the guest are 3 Ge at 2.35 to 2.43 Å and 3 Si at 2.35 to 2.62 Å."}, "r2SCAN_as_relaxed_by_sites_in_the_supercell_eV": {"64": 0.71, "216": 0.69, "64, for the larger cell's form and saddle": 0.71}, "structures": {"about": "The cells are the host's r²SCAN ones. The atoms are those within 4.5 Å of the guest, in Å from it, as r²SCAN relaxed them. The saddle needn't lie beside the lowest form.", "space_group": "F-43m (216)", "conventional_cell_ang": [[5.545, 0.0, 0.0], [0.0, 5.545, 0.0], [0.0, 0.0, 5.545]], "supercell_ang": [[0.0, 0.0, 16.635], [16.635, 0.0, 0.0], [0.0, 16.635, 0.0]], "lowest_form": ["Co 0.00 0.00 0.00", "Si -1.40 -1.40 1.41", "Si -1.40 1.42 -1.42", "Si 1.42 -1.40 -1.42", "Si 1.42 1.42 1.40", "Ge -2.79 0.01 0.00", "Ge 0.01 -2.79 -0.01", "Ge 0.01 0.01 2.79", "Ge 0.01 0.01 -2.80", "Ge 0.01 2.80 -0.01", "Ge 2.80 0.01 -0.01"], "highest_saddle": ["Co 0.00 0.00 0.00", "Ge -0.98 -1.84 -1.10", "Si -2.31 -0.28 0.38", "Ge -0.92 1.17 1.91", "Ge 1.92 1.13 -0.98", "Si 0.43 -0.32 -2.39", "Si 0.46 2.54 0.43", "Ge 1.83 -1.64 1.79", "Si 0.46 -3.07 0.40", "Si 0.48 -0.26 3.24", "Si 3.27 -0.27 0.42", "Ge -3.70 1.12 -0.98", "Ge -0.93 1.11 -3.75", "Ge -0.94 3.89 -0.98", "Si -2.31 2.50 -2.37", "Ge -3.68 -1.67 1.79"]}, "warnings_in_any_run_including_those_set_aside": {"cutoff_below_recommended": "The cutoff of 420 eV is below the recommended 500 eV.", "changed_orbitals": "An atom's p, d or f electrons moved to other orbitals or atoms between two SCF runs.", "neb_electronic_states": "The barrier may be based on energies from two different electronic states.", "neb_end_point": "The last end point is at least 0.478 eV higher than another geometry on the same side of the energy maximum, so the barrier from this end point is underestimated."}, "run_times": ["a first look at one charge, with several r²SCAN relaxations side by side, in our DFT code (65 atoms): 1,141 s on 16 vCPUs (AMD EPYC).", "a stretch of the search, which is many r²SCAN relaxations and elastic bands, in our DFT code, 10 runs (65 atoms): 3,070 to 11,657 s each on 16 vCPUs (AMD EPYC).", "r²SCAN single point, in our DFT code, 4 runs (65 atoms): 29 to 90 s each on 16 vCPUs (AMD EPYC).", "a stretch of the search, which is many r²SCAN relaxations and elastic bands, in our DFT code, 2 runs (217 atoms): 6,129 to 7,627 s each on 32 vCPUs (AMD EPYC).", "r²SCAN single point, at the higher cutoff and on the finer mesh, in our DFT code, 3 runs (217 atoms): 640 to 1,223 s each on 16 vCPUs (AMD EPYC).", "relaxations in r²SCAN and then in HSE06, in our DFT code (65 atoms): 515 s on 16 vCPUs (AMD EPYC).", "elastic bands in r²SCAN and then in HSE06, with their ends' relaxations, in our DFT code, 4 runs (65 atoms): 1,245 to 4,448 s each on 32 vCPUs (AMD EPYC, Intel Xeon).", "HSE06 single point, in our DFT code (65 atoms): 651 s on 16 vCPUs (AMD EPYC)."]}